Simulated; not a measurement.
{"property": "how strain changes a hop's barrier", "host": "zircon-type ZrSiO4", "formula": "ZrSiO4", "defect": "Cl on a site of O paired with a vacancy of O", "symbol": "Cl_O–v_O", "method": "Plane-wave PAW DFT, in a supercell of 180 sites with one k-point away from Γ, Gaussian smearing of 0.01 eV and no symmetry, at 0 K and without vibrations, dispersion or spin–orbit coupling. The starts are the lowest form and the highest saddle of the lowest path for long-range travel that a search with elastic bands had found in r²SCAN, without strain and with an older build. That path keeps the vacancy within 4.2 Å of the guest. r²SCAN relaxed the atoms to 0.005 eV/Å without strain, and to 0.01 at each strain of the series. The saddle, to twice those forces, came from a minimum-mode search that tested its curvature and order once but not its ends, and was mostly followed by relaxations across that mode and our own Newton steps along it. HSE06 and PBEsol each moved the atoms again, without strain. Each method has its own lattice and elastic constants, and its cutoff's middle is 570 eV in r²SCAN, 510 eV in HSE06 and 510 eV in PBEsol. Each relaxed cell was searched for lower electronic states. A strained one starts from the unstrained structure and magnetic order, so another form may come lower under strain. Dipoles come from the stress less the perfect supercell's, averaged over the defect's own symmetry. Charged formation energies have Kumagai and Oba's correction, with r²SCAN's static permittivity and its slope in the strain. Their dipoles take the band edge's own slope, in place of the program's estimated offset. A barrier is a plain difference of energies.", "known_error": "This kind missed its check against measurements. The main methods missed five measured migration volumes, all small, by 93% of their mean size on average. Only one was in a host with a gap, germanium, where r²SCAN has the right sign but over twice the size. No saddle's anisotropy was checked. A migration volume can depend on the supercell's size, mostly in oxides and Ge. In r²SCAN a larger supercell changed 13 of 77 migration volumes by over 10% and 0.5 Å³, with a median of 19% among those. Ten of them were among the 32 in oxides, and two among the five in Ge.", "definitions": "Strain and stress are positive in tension. The conventional cell's a lies along x and its b in the plane of x and y, and tensors are listed as xx, yy, zz, yz, xz and xy. The elastic dipole is minus the formation energy's slope in the strain, with the atoms' chemical potentials fixed. The relaxation volume is that energy's slope in the pressure, where 1 Å³ is 6.24 meV/GPa. It's the crystal's change of volume at a fixed number of sites. An atom's listed neighbours are only its nearest, and may leave out bonds that are over about a tenth longer. So these volumes and the series leave out the new site that a vacancy's atom may take elsewhere, which its formation volume and enthalpy would include. A charged defect's values depend on where its electrons go, and have the Fermi level tied to the valence band's top unless they name the conduction band. Where a strain splits either edge, dipoles and slopes take its mean. The barrier is the saddle's energy over the lowest form's, which needn't lie beside it, and leaves out the defect's formation. The migration dipole is the saddle's less the mean over the lowest form's orientations, and a positive migration volume means that pressure raises the barrier. Under biaxial strain the crystal is a film on the named plane with a free face, and under uniaxial stress a bar along the named direction with free sides, both by linear elasticity. Slopes are for the printed orientation under each equivalent plane or direction. The series takes at each sign the one that lowers the energy most, as if the defect could turn, and does so for the form and the saddle separately, so it gives the easiest copy of this hop, which needn't be enough for long-range travel. The barrier's slopes hold only while a strain splits the lowest form's orientations by less than kT.", "notes": ["This charge needn't be the stable one at a given Fermi level."], "host_crystal": {"space_group": "I4_1/amd", "a_b_c_Å": {"r²SCAN": [6.623, 6.623, 5.988], "HSE06": [6.616, 6.616, 5.966], "PBEsol": [6.616, 6.616, 5.976]}, "volume_per_atom_Å3": {"r²SCAN": 10.94, "HSE06": 10.88, "PBEsol": 10.9}, "bulk_modulus_GPa": {"r²SCAN": 223, "HSE06": 223, "PBEsol": 217}, "elastic_constants_in_r²SCAN_GPa": {"C11": 417, "C12": 66, "C13": 154, "C33": 480, "C44": 110, "C66": 49}, "band_gap_eV": {"r²SCAN": 5.24, "HSE06": 6.49, "PBEsol": 4.7}, "gap_under_pressure_meV_per_GPa": {"r²SCAN": 27.6, "HSE06": 27.5, "PBEsol": 25.8}}, "lowest_form": {"charge": 3, "net_spin_μB": 0, "structure_in_r²SCAN": {"point_group_within_0.1_Å": "1", "in_words": "One Cl has 2 Zr at 2.48 to 2.62 Å, 1 O at 2.61 Å and 5 O at 2.80 to 2.94 Å, and lies 0.45 Å from a site of O, which in the perfect crystal has 3 neighbours at a mean 2.01 Å. One Si lies between the sites, with 4 O at 1.59 to 1.69 Å. A site of O, which in the perfect crystal has 3 neighbours at a mean 2.01 Å, is empty, with 2 Zr at 2.31 to 2.42 Å from its middle. A site of Si, which in the perfect crystal has 4 neighbours at a mean 1.62 Å, is empty, with 1 Cl at 1.35 Å and 2 O at 1.76 to 1.83 Å from its middle. The host's other largest moves are O by 0.44 Å, O by 0.40 Å and O by 0.31 Å.", "nearest_atoms_Å": ["Cl -0.20 -1.18 -0.81", "Si 1.33 1.28 -0.08", "O 0.26 1.35 -1.25", "O 1.29 0.22 1.12", "O 1.29 2.88 0.46", "O 2.93 1.16 -0.59", "Zr -3.44 -0.06 1.38", "Zr 0.14 -0.06 3.01", "Zr 0.05 -3.52 -1.60", "Zr 0.02 -0.01 -3.15", "O -1.18 -3.53 0.35", "O 0.03 -2.14 -3.47", "O -2.04 0.01 -2.69", "O 1.28 -3.44 0.34"]}, "Bader_charges_and_volumes_in_r²SCAN": "Cl -0.66 e and 22.4 Å³; Si +3.31 e and 2.8 Å³; the perfect host's O -1.52 e and 13.3 Å³; the perfect host's Si +3.32 e and 2.8 Å³; the perfect host's Zr +2.77 e and 9.6 Å³", "elastic_dipole_eV": {"r²SCAN": [13.3, 17.7, 11.3, -5.1, 6.9, 0.7], "HSE06": [13.2, 17.1, 12.7, -5.1, 6.9, 0.7], "PBEsol": [11.4, 15.3, 12.0, -4.6, 6.3, 0.5]}, "relaxation_volume_Å3": {"r²SCAN": 10.5, "HSE06": 10.5, "PBEsol": 9.7}, "relaxation_volume_with_the_Fermi_level_at_the_conduction_band_Å3": {"r²SCAN": 23.8, "HSE06": 23.7, "PBEsol": 22.1}}, "saddle": {"charge": 3, "net_spin_μB": 0, "structure_in_r²SCAN": {"point_group_within_0.1_Å": "1", "in_words": "One Cl has 1 Si at 2.09 Å, 1 Zr at 2.47 Å and 1 Zr at 2.63 Å, and lies 0.25 Å from a site of O, which in the perfect crystal has 3 neighbours at a mean 2.01 Å. One O lies between the sites, with 1 Si at 1.61 Å and 1 Zr at 2.14 Å. A site of O, which in the perfect crystal has 3 neighbours at a mean 2.01 Å, is empty, with 1 Si at 1.96 Å and 2 Zr at 2.29 to 2.41 Å from its middle. A site of O, which in the perfect crystal has 3 neighbours at a mean 2.01 Å, is empty, with 1 Si at 1.44 Å and 2 Zr at 2.32 to 2.46 Å from its middle. The host's other largest moves are Si by 0.71 Å, O by 0.71 Å and Si by 0.37 Å.", "nearest_atoms_Å": ["Cl 1.75 -1.37 -0.86", "O -0.42 0.45 0.20", "Si 1.18 0.42 0.04", "O 2.22 0.20 1.22", "Si -1.61 -0.48 -1.60", "Zr -1.88 -0.23 1.61", "Zr -1.69 3.32 0.03", "Zr 1.65 -0.11 3.19", "Zr 1.57 -3.74 -1.53", "Zr 1.68 -0.06 -3.14"]}, "Bader_charges_and_volumes_in_r²SCAN": "Cl -0.75 e and 19.4 Å³; O -1.56 e and 14.9 Å³", "elastic_dipole_eV": {"r²SCAN": [5.9, 32.5, 20.1, 1.2, -2.8, 1.6], "HSE06": [6.9, 32.6, 22.0, 1.3, -2.3, 1.6], "PBEsol": [4.5, 28.3, 19.8, 0.6, -2.9, 1.5]}, "relaxation_volume_Å3": {"r²SCAN": 13.9, "HSE06": 14.5, "PBEsol": 12.7}, "relaxation_volume_with_the_Fermi_level_at_the_conduction_band_Å3": {"r²SCAN": 27.2, "HSE06": 27.8, "PBEsol": 25.1}}, "hop": {"largest_moves_between_its_ends": "O by (2.4, -0.1, -0.1) Å, O by (1.6, -0.9, 1.6) Å and Si by (1.2, -0.9, 0.2) Å", "barrier_eV": {"r²SCAN": 3.36, "HSE06": 3.39, "PBEsol": 3.15}, "migration_dipole_eV": {"r²SCAN": [-9.6, 16.9, 8.7, 1.2, -2.8, 1.6], "HSE06": [-8.2, 17.4, 9.3, 1.3, -2.3, 1.6], "PBEsol": [-8.9, 14.9, 7.7, 0.6, -2.9, 1.5]}, "migration_volume_Å3": {"r²SCAN": 3.4, "HSE06": 4.0, "PBEsol": 3.0}, "slopes_of_the_barrier": {"meV_per_%_of_biaxial_strain": {"(0 0 1)": {"r²SCAN": -17, "HSE06": -33, "PBEsol": -11}}, "meV_per_%_of_strain_under_uniaxial_stress": {"[1 0 0]": {"r²SCAN": 131, "HSE06": 118, "PBEsol": 120}, "[0 1 0]": {"r²SCAN": -147, "HSE06": -150, "PBEsol": -130}}}, "classical_rates_with_an_assumed_prefactor_of_1e13_per_s": {"at_400_°C": {"log10_of_hops_per_s": {"r²SCAN": -12.1, "HSE06": -12.4, "PBEsol": -10.6}, "factor_at_1_GPa_of_pressure": {"r²SCAN": 0.69, "HSE06": 0.65, "PBEsol": 0.73}, "range_of_the_methods_in_decades": 1.8}}}, "agreement_of_the_methods": "Each of the defect's volumes and slopes has 3 methods. Of the 8 that aren't close to zero, they agree on every sign, and their range is a median 11% of the largest size.", "series_in_r²SCAN": {"hydrostatic_pressure": {"volume_change_%": [-1.5, 0.0, 1.5], "pressure_GPa": [3.48, 0.0, -3.21], "lowest_form": {"mean_distance_from_Cl_to_its_2_nearest_Zr_Å": [2.551, 2.553, 2.556], "mean_distance_from_an_empty_site_of_O_to_its_neighbours_less_any_that_has_left_its_site_Å": [2.34, 2.362, 2.385]}, "saddle": {"mean_distance_from_Cl_to_its_1_nearest_Si_Å": [2.074, 2.088, 2.101], "mean_distance_from_an_empty_site_of_O_to_its_neighbours_less_any_that_has_left_its_site_Å": [2.128, 2.145, 2.163]}, "barrier_eV": [3.418, 3.356, 3.277]}, "biaxial_strain_on_(0 0 1)": {"strain_%": [-2.0, -1.0, 0.0, 1.0, 2.0], "stress_GPa": [-8.51, -4.05, 0.0, 3.64, 6.89], "volume_change_per_unit_strain": 1.36, "lowest_form": {"mean_distance_from_Cl_to_its_2_nearest_Zr_Å": [2.549, 2.55, 2.553, 2.558, 2.564], "mean_distance_from_an_empty_site_of_O_to_its_neighbours_less_any_that_has_left_its_site_Å": [2.327, 2.345, 2.362, 2.379, 2.395]}, "saddle": {"mean_distance_from_Cl_to_its_1_nearest_Si_Å": [2.07, 2.079, 2.088, 2.096, 2.104], "mean_distance_from_an_empty_site_of_O_to_its_neighbours_less_any_that_has_left_its_site_Å": [2.117, 2.13, 2.145, 2.16, 2.173]}, "barrier_eV": [3.343, 3.361, 3.356, 3.329, 3.285]}, "uniaxial_stress_along_[1 0 0]_unless_another_is_named": {"strain_%": [-1.0, 0.0, 1.0], "stress_GPa": [-3.81, 0.0, 3.53], "volume_change_per_unit_strain": 0.65, "lowest_form": {"direction": ["[1 0 0]", null, "[0 1 0]"], "mean_distance_from_Cl_to_its_2_nearest_Zr_Å": [2.555, 2.553, 2.559], "mean_distance_from_an_empty_site_of_O_to_its_neighbours_less_any_that_has_left_its_site_Å": [2.34, 2.362, 2.356]}, "saddle": {"direction": ["[1 0 0]", null, "[0 1 0]"], "mean_distance_from_Cl_to_its_1_nearest_Si_Å": [2.08, 2.088, 2.088], "mean_distance_from_an_empty_site_of_O_to_its_neighbours_less_any_that_has_left_its_site_Å": [2.139, 2.145, 2.154]}, "barrier_eV": [3.243, 3.356, 3.23]}}, "run_times": ["r²SCAN relaxation and search for lower states of the perfect supercell, in the DFT code (180 atoms): 416 s on 8 vCPUs (AMD EPYC).", "r²SCAN relaxation and search for lower states, in the DFT code (179 atoms): 248 s on 8 vCPUs (Intel Xeon).", "r²SCAN relaxations and searches for lower states under strain of the perfect supercell, in the DFT code, 4 runs (180 atoms): 612 to 976 s each on 8 vCPUs (AMD EPYC).", "r²SCAN relaxations and searches for lower states under strain, in the DFT code (179 atoms): 2,352 s on 8 vCPUs (Intel Xeon).", "r²SCAN saddle search and search for lower states, in the DFT code (179 atoms): 1,094 s on 8 vCPUs (Intel Xeon).", "r²SCAN saddle searches and searches for lower states under strain, in the DFT code (179 atoms): 2,659 s on 8 vCPUs (Intel Xeon).", "HSE06 relaxation and search for lower states of the perfect supercell, in the DFT code (180 atoms): 40 s on one H100.", "HSE06 relaxation and search for lower states, in the DFT code (179 atoms): 37 s on one H100.", "HSE06 saddle search and search for lower states, in the DFT code (179 atoms): 42 s on one H100.", "PBEsol relaxation and search for lower states of the perfect supercell, in the DFT code (180 atoms): 130 s on 8 vCPUs (AMD EPYC).", "PBEsol relaxation and search for lower states, in the DFT code (179 atoms): 205 s on 8 vCPUs (Intel Xeon).", "PBEsol saddle search and search for lower states, in the DFT code (179 atoms): 287 s on 8 vCPUs (Intel Xeon)."]}